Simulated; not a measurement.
{"formula": "Rb4AcPa3O12", "space_group": "Im-3m", "property": "band gap", "method": {"name": "HSE06, without phonons or spin–orbit coupling", "program": "dft", "known_error": "In our tests HSE06 closed several narrow gaps, of up to 0.3 eV, and an optical one of 0.75 eV. A zero can also be false where the real crystal has a lower symmetry."}, "notes": ["The calculation keeps the crystal's symmetry, so it could miss a gap that needs orbitals or charges to order, or atoms to pair.", "The remaining notes are on the crystal's structure and ground state.", "Few compounds of Pa have been made, so a missing competing phase is likelier than usual.", "Without a U, r²SCAN can turn an insulating oxide or halide with moments into a metal.", "r²SCAN can give a metal moments that are too large, or that the real one lacks, and can choose the wrong order."], "caution": "Some of these results are doubtful; see the notes after them.", "structure": {"cell": {"a": 8.932}, "sites": [["Rb", "8c", 0.25, 0.25, 0.25], ["Ac", "2a", 0, 0, 0], ["Pa", "6b", 0, 0.5, 0.5], ["O", "12d", 0.25, 0, 0.5], ["O", "12e", 0.2706, 0, 0]], "relaxed_in": "r²SCAN", "starting_structure": "a calculated one from the Alexandria database"}, "values": {"band_gap_eV": 0.0}, "ground_state": {"method": "r²SCAN", "program": "dft", "energy_above_hull_meV_per_atom": 83, "band_gap_eV": 0.0, "band_gap_with_spin_orbit_eV": 0.0, "magnetic_order": "ferromagnetic", "kind_of_order_is_decided_in_this_method": false}, "notes_on_the_results": {"notes": ["HSE06 loses the moments that r²SCAN has, so its result is for a state without any.", "The remaining notes are on the crystal's structure and ground state.", "The magnetic order is undecided, since the lowest states are too close to rank with confidence.", "The ground state's Fermi level lies about 0.4 eV below a gap of about 3.4 eV, with 2 holes between them for every 20 atoms.", "The moments vanish in a run with spin–orbit coupling, so the magnetic order that is given may exist only without it."]}, "run_times": {"this_property": ["HSE06 single point with band energies (20 atoms, 3×3×3 k-mesh, bands at 6 k-points, spin-polarised): 3.8 min on 32 vCPUs (Intel Xeon).", "PBEsol+U single point, 2 runs (20 atoms, 2×2×2 k-mesh, spin-polarised): 11 to 26 s each on 4 vCPUs.", "HSE06 single point (20 atoms, 3×3×3 k-mesh, spin-polarised): 1.8 min on 16 vCPUs (Intel Xeon).", "Together these used 2.5 vCPU-hours."]}}